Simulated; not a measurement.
{"formula": "SiO2", "space_group": "P4_12_12", "property": "lattice thermal conductivity", "of": {"temperature_K": 600}, "method": {"name": "the phonons' Boltzmann equation with three-phonon, four-phonon and isotope scattering, and wave-like tunnelling between branches, on forces from r²SCAN", "program": "The DFT code, phono3py 4.13 and FourPhonon 1.3, with our own scripts for the force constants", "known_error": "In our tests near 300 K, some in PBEsol, crystals that were too anharmonic for this method or had imaginary modes came out at 0.3 to 4 times the measured value."}, "notes": ["Wavevectors q are in the reciprocal axes of the conventional cell.", "The remaining notes are on the crystal's structure and ground state.", "A real form can lie above another if it is made at high pressure or temperature. DFT can also misrank two forms, as r²SCAN puts rutile above anatase, and hcp Co above bcc.", "The gap in r²SCAN is typically 20 to 30% too narrow, by our tests."], "caution": "Some of these results are doubtful; see the notes after them.", "structure": {"cell": {"a": 4.984, "c": 6.926}, "sites": [["Si", "4a", 0.1982, 0.1982, 0], ["O", "8b", 0.1081, 0.7616, 0.4309]], "relaxed_in": "r²SCAN", "starting_structure": "a measured one from the Crystallography Open Database"}, "values": {"conductivity_W_per_m_K": null}, "ground_state": {"method": "r²SCAN", "program": "dft", "energy_above_hull_meV_per_atom": 7, "magnetic_order": "none"}, "notes_on_the_results": {"notes": ["The conductivity isn't settled, since the calculation gives its phonons a mean width of 12.8% of their frequencies, which is too wide for the method, whose limit is 8%. That width may be the method's error, since the crystal has stiff bonds, with phonons up to 1244 cm⁻¹, and where such bonds swing, as in a molecular ion, this method can overstate four-phonon scattering. Without four-phonon scattering, whose calculated rates are unsure once they are so high, the mean width would be 4.4%. The fitted force constants give no imaginary phonon.", "The solution itself came to 2.75 W/(m K), as a mean over directions. That and the figures below may be far off, and count as no values. In our tests, crystals that were too anharmonic mostly came out at 0.4 to 0.9 times their measured conductivities, but CuI at 4 times. The force constants were fitted to the forces in 118 randomly displaced supercells, with Born charges found by perturbation theory with r²SCAN.", "By direction, the solution came to 2.84 W/(m K) in the plane of a and b, and 2.56 along c.", "The heat capacity is 2.40 MJ/(m³ K). In displacements as large as classical thermal motion's, the cubic forces are 17% of the harmonic ones. The strongest bonds set that figure, which says little of a loosely held atom. Over all the modes, most of which carry little heat, the phonons' widths are on average 12.8% of their frequencies, and would be 4.4% without four-phonon scattering. Four-phonon collisions make 44% of the scattering of those that carry the heat.", "Half of the heat is carried by phonons below 227 cm⁻¹, and nine tenths below 653, in a spectrum that reaches 1244 and whose widest gap runs from 829 to 1082. Half is carried by free paths of over 1.1 nm, in modes that hold 12% of the heat capacity. Half is carried by phonons that are faster than 4.1 km/s, and half by those that live longer than 0.27 ps. These medians follow whichever modes still carry the heat, so more scattering can raise them.", "By frequency, in steps of 100 cm⁻¹ from zero, the shares of the heat are 24, 21, 17, 10, 7, 8, 7 and 4%, with 1% above 800. By branch, counted from the lowest at each wavevector, the first 6 carry 5, 7, 14, 8, 5 and 5%, and the other 30 together 55%.", "These are the 8 modes with the largest shares of the heat on this mesh of 847 wavevectors, each with its number of equivalent wavevectors, its frequency, speed and lifetime, and their joint share: branch 3 at q = (1/11, 0, 0), ×4, 35 cm⁻¹, 5.6 km/s, 3.7 ps, 1.5%; branch 3 at q = (0, 0, 1/7), ×2, 39 cm⁻¹, 5.8 km/s, 3.9 ps, 1.0%; branch 4 at q = (5/11, 1/11, 3/7), ×16, 70 cm⁻¹, 5.9 km/s, 0.77 ps, 0.9%; branch 4 at q = (5/11, 2/11, 3/7), ×16, 92 cm⁻¹, 6.8 km/s, 0.52 ps, 0.8%; branch 3 at q = (1/11, 0, 1/7), ×8, 59 cm⁻¹, 6.4 km/s, 0.75 ps, 0.7%; branch 3 at q = (4/11, 3/11, 3/7), ×16, 111 cm⁻¹, 6.5 km/s, 0.52 ps, 0.7%; branch 4 at q = (5/11, 3/11, 3/7), ×16, 118 cm⁻¹, 6.5 km/s, 0.44 ps, 0.6%; branch 3 at q = (1/11, 1/11, 1/7), ×8, 49 cm⁻¹, 5.0 km/s, 1.1 ps, 0.6%. The modes nearest Γ also stand for the longer waves that the mesh misses, so their shares, and those of the lowest frequencies, depend on the mesh. The four-phonon rates are sampled at random, so the lifetime and share of a mode that is scattered mostly that way can be far off.", "It would be 102% higher without four-phonon scattering, the same with one isotope of each element, and 1% lower by relaxation times, which treat every collision as resisting the flow. The rise without four-phonon scattering is more than those collisions' share suggests, partly since it rests on modes with little other scattering, which are sampled coarsely. Tunnelling between modes gives 43% of it, or 1.2 W/(m K), which is left out of the shares of the heat above. Tunnelling isn't calculated again for any figure in grains, with one isotope or without four-phonon scattering. In grains of 100 nm, whose walls scatter every phonon, it is 2.71 W/(m K), or 99% as much.", "At 600 K its phonons are strongly damped. Heat then also shifts their frequencies, which is left out, and can change the value by a third or more. The widths and the four-phonon share may be too high, and the conductivity too low, since the crystal has stiff bonds, with phonons up to 1244 cm⁻¹, and where such bonds swing, as in a molecular ion, this method can overstate four-phonon scattering.", "A separate calculation of its harmonic spectrum, by frozen waves, found no imaginary mode at its own wavevectors.", "The remaining notes are on the crystal's structure and ground state.", "The crystal lies 7 meV per atom above another structure of this formula, a measured one (COD 9005017) in space group P3_221."]}, "run_times": {"this_property": ["Drawing of randomly displaced supercells: 1 s on 4 vCPUs (AMD EPYC).", "r²SCAN single point, 78 runs: from 6 s (36 atoms, 6 k-points) to 17 s (48 atoms, 2×2×2 k-mesh) on 4 vCPUs (AMD EPYC), summing to 14 min.", "r²SCAN single point, 44 runs (60 atoms): from 4 s to 12 s (both of those: 6 k-points) on 16 vCPUs (AMD EPYC), summing to 5.1 min.", "r²SCAN DFPT permittivity and Born charges with their ground state (12 atoms, 64 k-points, 64-point k-mesh for the density and further k-points of its own for the field's response): 3 s on 16 vCPUs (AMD EPYC).", "phono3py and FourPhonon, phonon Boltzmann transport with three-phonon scattering and randomly sampled four-phonon processes, after a fit of force constants to given forces (12 atoms, 847 three-phonon q-points): 3.4 min on 16 vCPUs (Intel Xeon).", "Together these used 3.2 vCPU-hours."]}}